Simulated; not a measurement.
{"series": "The ions of Hf(CF3)X3, in the gas", "what_changes": "the ligand X", "about": "These values are gathered from the members' own records, and the series may have further members that aren't given here. A pair of members is compared in the methods that have both. The methods disagree on it if two put it in opposite orders, each by more than any stated margin, and it's otherwise too close to tell if one is within that margin. Signs are counted likewise. A percentage is null where the mean size is within the margin. Agreement between methods doesn't show that they're right.", "quantities": [{"quantity": "the vertical ionisation energy, in eV", "methods_and_checks": ["Single points in PySCF, in a triple-zeta basis with diffuse functions (quadruple zeta for CCSD(T)), on ωB97X-D3(BJ) structures, with a shared spin–orbit shift and, unless the value is vertical, zero-point energy. A member may never have been made. The check that follows covers only the members that are marked as within it. On 24 measured vertical ionisation energies of transition metals' compounds (d⁰ and d¹⁰ halides and oxides, metallocenes and two carbonyls), ωB97M-V is off by a mean of 0.22 eV (2.3%), which passes the limit of 5% that was set beforehand, as do its trends."], "members": [{"member": "Hf(CF3)Cl3 (X = Cl)", "note": "ωB97M-V probably spreads the hole over the fluorines too widely. For 112 smaller fluorides where r²SCAN is similarly low, its vertical ionisation energy was a median 0.31 eV (2%) below CCSD(T)'s, and mostly 0.1 to 0.5 eV.", "ωB97M-V": 11.37, "PBE0-D3(BJ)": 11.14, "r²SCAN-D4": 10.81, "B2GP-PLYP-D3(BJ)": 11.32}, {"member": "Hf(CF3)(NMe2)3 (X = NMe2, dimethylamido)", "ωB97M-V": 8.41, "PBE0-D3(BJ)": 7.91, "r²SCAN-D4": 7.54, "B2GP-PLYP-D3(BJ)": 8.39}, {"member": "Hf(CF3)(OMe)3 (X = OMe, methoxo)", "note": "ωB97M-V probably spreads the hole over the fluorines too widely. For 112 smaller fluorides where r²SCAN is similarly low, its vertical ionisation energy was a median 0.31 eV (2%) below CCSD(T)'s, and mostly 0.1 to 0.5 eV.", "ωB97M-V": 10.22, "PBE0-D3(BJ)": 9.68, "r²SCAN-D4": 9.14, "B2GP-PLYP-D3(BJ)": 10.12}], "agreement": {"margin": 0.05, "all methods": {"on_each_member's_sign": {"agree": 3, "disagree": 0}, "on_each_pair's_order": {"agree": 3, "disagree": 0}}, "PBE0-D3(BJ) against ωB97M-V": {"on_each_member's_sign": {"agree": 3, "disagree": 0}, "on_each_pair's_order": {"agree": 3, "disagree": 0}, "mean_difference": -0.423, "mean_absolute_difference_as_percent_of_the_mean_size": 4.2, "mean_absolute_difference_in_changes_between_members_as_percent_of_their_mean_size": 10.5}, "r²SCAN-D4 against ωB97M-V": {"on_each_member's_sign": {"agree": 3, "disagree": 0}, "on_each_pair's_order": {"agree": 3, "disagree": 0}, "mean_difference": -0.837, "mean_absolute_difference_as_percent_of_the_mean_size": 8.4, "mean_absolute_difference_in_changes_between_members_as_percent_of_their_mean_size": 17.6}, "B2GP-PLYP-D3(BJ) against ωB97M-V": {"on_each_member's_sign": {"agree": 3, "disagree": 0}, "on_each_pair's_order": {"agree": 3, "disagree": 0}, "mean_difference": -0.0567, "mean_absolute_difference_as_percent_of_the_mean_size": 0.6, "mean_absolute_difference_in_changes_between_members_as_percent_of_their_mean_size": 2.7}}}, {"quantity": "the adiabatic ionisation energy, in eV", "methods_and_checks": ["Single points in PySCF, in a triple-zeta basis with diffuse functions (quadruple zeta for CCSD(T)), on ωB97X-D3(BJ) structures, with a shared spin–orbit shift and, unless the value is vertical, zero-point energy. A member may never have been made. Each ion has the lowest form that any start reached. Other isomers weren't searched for, and may lie lower. The check that follows covers only the members that are marked as within it. On 23 measured adiabatic ionisation energies of transition metals' compounds (small oxides, carbonyls, Cp compounds and three monofluorides), ωB97M-V is off by a mean of 0.22 eV (2.9%), which passes the limit of 5% that was set beforehand, as do its trends."], "members": [{"member": "Hf(CF3)Cl3 (X = Cl)", "note": "Hf(CF3)Cl3⁺ has 1 stretched or broken F–C bond (3.08 Å) and 1 new Hf–F contact at a bonding distance (1.86 Å). So this value isn't comparable with an intact ion's.", "ωB97M-V": 9.82, "PBE0-D3(BJ)": 9.82, "r²SCAN-D4": 9.69, "B2GP-PLYP-D3(BJ)": 9.8}, {"member": "Hf(CF3)(NMe2)3 (X = NMe2, dimethylamido)", "note": "Hf(CF3)(NMe2)3⁺ has 1 stretched or broken C–F bond (3.51 Å), 1 new Hf–F contact at a bonding distance (1.90 Å) and 1 new C–N contact at a bonding distance (1.49 Å). So this value isn't comparable with an intact ion's.", "ωB97M-V": 6.06, "PBE0-D3(BJ)": 5.92, "r²SCAN-D4": 5.76, "B2GP-PLYP-D3(BJ)": 6.05}, {"member": "Hf(CF3)(OMe)3 (X = OMe, methoxo)", "note": "Hf(CF3)(OMe)3⁺ has 1 stretched or broken C–F bond (2.89 Å) and 1 new Hf–F contact at a bonding distance (1.94 Å). So this value isn't comparable with an intact ion's.", "ωB97M-V": 8.72, "PBE0-D3(BJ)": 8.75, "r²SCAN-D4": 8.53, "B2GP-PLYP-D3(BJ)": 8.78}], "agreement": {"margin": 0.05, "all methods": {"on_each_member's_sign": {"agree": 3, "disagree": 0}, "on_each_pair's_order": {"agree": 3, "disagree": 0}}, "PBE0-D3(BJ) against ωB97M-V": {"on_each_member's_sign": {"agree": 3, "disagree": 0}, "on_each_pair's_order": {"agree": 3, "disagree": 0}, "mean_difference": -0.0367, "mean_absolute_difference_as_percent_of_the_mean_size": 0.7, "mean_absolute_difference_in_changes_between_members_as_percent_of_their_mean_size": 4.5}, "r²SCAN-D4 against ωB97M-V": {"on_each_member's_sign": {"agree": 3, "disagree": 0}, "on_each_pair's_order": {"agree": 3, "disagree": 0}, "mean_difference": -0.207, "mean_absolute_difference_as_percent_of_the_mean_size": 2.5, "mean_absolute_difference_in_changes_between_members_as_percent_of_their_mean_size": 4.5}, "B2GP-PLYP-D3(BJ) against ωB97M-V": {"on_each_member's_sign": {"agree": 3, "disagree": 0}, "on_each_pair's_order": {"agree": 3, "disagree": 0}, "mean_difference": 0.01, "mean_absolute_difference_as_percent_of_the_mean_size": 0.4, "mean_absolute_difference_in_changes_between_members_as_percent_of_their_mean_size": 2.1}}}, {"quantity": "the adiabatic electron affinity, in eV", "methods_and_checks": ["Single points in PySCF, in a triple-zeta basis with diffuse functions (quadruple zeta for CCSD(T)), on ωB97X-D3(BJ) structures, with a shared spin–orbit shift and, unless the value is vertical, zero-point energy. A member may never have been made. Each ion has the lowest form that any start reached. Other isomers weren't searched for, and may lie lower. The check that follows covers only the members that are marked as within it. On 36 measured adiabatic electron affinities of transition metals' compounds (mostly oxides and carbonyls, with only two halides), ωB97M-V is off by a mean of 0.20 eV (9.8%), which passes the limit of 12% that was set beforehand, as do its trends."], "members": [{"member": "Hf(CF3)Cl3 (X = Cl)", "ωB97M-V": 1.6, "PBE0-D3(BJ)": 1.52, "r²SCAN-D4": 1.53, "B2GP-PLYP-D3(BJ)": 1.5}, {"member": "Hf(CF3)(NMe2)3 (X = NMe2, dimethylamido)", "note": "In ωB97M-V the anion lies above the neutral and a free electron, so it's at best metastable.", "ωB97M-V": -0.19, "PBE0-D3(BJ)": -0.18, "r²SCAN-D4": -0.12, "B2GP-PLYP-D3(BJ)": -0.26}, {"member": "Hf(CF3)(OMe)3 (X = OMe, methoxo)", "note": "In ωB97M-V the anion lies above the neutral and a free electron, so it's at best metastable.", "ωB97M-V": -0.01, "PBE0-D3(BJ)": -0.01, "r²SCAN-D4": 0.09, "B2GP-PLYP-D3(BJ)": -0.08}], "agreement": {"margin": 0.05, "all methods": {"on_each_member's_sign": {"agree": 2, "disagree": 1}, "on_each_pair's_order": {"agree": 3, "disagree": 0}}, "PBE0-D3(BJ) against ωB97M-V": {"on_each_member's_sign": {"agree": 2, "disagree": 0, "too_close_to_tell": 1}, "on_each_pair's_order": {"agree": 3, "disagree": 0}, "mean_difference": -0.0233, "mean_absolute_difference_as_percent_of_the_mean_size": 5.0, "mean_absolute_difference_in_changes_between_members_as_percent_of_their_mean_size": 5.0}, "r²SCAN-D4 against ωB97M-V": {"on_each_member's_sign": {"agree": 2, "disagree": 0, "too_close_to_tell": 1}, "on_each_pair's_order": {"agree": 3, "disagree": 0}, "mean_difference": 0.0333, "mean_absolute_difference_as_percent_of_the_mean_size": 13.3, "mean_absolute_difference_in_changes_between_members_as_percent_of_their_mean_size": 9.5}, "B2GP-PLYP-D3(BJ) against ωB97M-V": {"on_each_member's_sign": {"agree": 2, "disagree": 0, "too_close_to_tell": 1}, "on_each_pair's_order": {"agree": 3, "disagree": 0}, "mean_difference": -0.08, "mean_absolute_difference_as_percent_of_the_mean_size": 13.3, "mean_absolute_difference_in_changes_between_members_as_percent_of_their_mean_size": 1.7}}}, {"quantity": "the peak of the total cross section for ionisation by electrons, in Å²", "methods_and_checks": ["The binary-encounter-Bethe (BEB) model, on PySCF's Hartree–Fock orbitals with its threshold moved to DFT's ionisation energy, or on G₀W₀'s levels from ωB97X-D3(BJ). Both have core potentials beyond Ne. On 1 measured peak cross section of a transition metal's compound, BEB on Hartree–Fock's levels is off by 0.30 Å² (2.0%), but that is too few to judge."], "members": [{"member": "Hf(CF3)Cl3 (X = Cl)", "BEB on Hartree–Fock's levels": 15.7, "BEB on G₀W₀'s levels": 18.2}, {"member": "Hf(CF3)(NMe2)3 (X = NMe2, dimethylamido)", "BEB on Hartree–Fock's levels": 30.5, "BEB on G₀W₀'s levels": 35.0}, {"member": "Hf(CF3)(OMe)3 (X = OMe, methoxo)", "BEB on Hartree–Fock's levels": 20.0, "BEB on G₀W₀'s levels": 23.7}], "agreement": {"BEB on G₀W₀'s levels against BEB on Hartree–Fock's levels": {"on_each_member's_sign": {"agree": 3, "disagree": 0}, "on_each_pair's_order": {"agree": 3, "disagree": 0}, "mean_difference": 3.57, "mean_absolute_difference_as_percent_of_the_mean_size": 16.2, "mean_absolute_difference_in_changes_between_members_as_percent_of_their_mean_size": 13.5}}}, {"quantity": "the mean static electronic polarisability, in Å³", "methods_and_checks": ["ωB97M-V without its VV10 term, in PySCF, with all electrons in x2c-TZVPPall and diffuse functions. The polarisability is the electronic part alone, from the dipole in small static fields. The check that follows covers only the members that are marked as within it. On 16 measured polarisabilities (of hydrides, halides, three metallocenes and OsO4), ωB97M-V is off by a mean of 0.31 Å³ (3.6%), which passes the limit of 6% that was set beforehand, as do its trends."], "members": [{"member": "Hf(CF3)Cl3 (X = Cl)", "ωB97M-V": 14.2}, {"member": "Hf(CF3)(NMe2)3 (X = NMe2, dimethylamido)", "ωB97M-V": 24.0}, {"member": "Hf(CF3)(OMe)3 (X = OMe, methoxo)", "ωB97M-V": 16.2}]}]}